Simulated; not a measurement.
{"formula": "Cs2SrCaBi2", "space_group": "P-4m2", "property": "electric field gradients and quadrupole couplings", "method": {"name": "r²SCAN+rVV10", "program": "dft", "known_error": "In our tests on 74 crystals, 83 quadrupole couplings of various elements lay typically 10% from the measured ones, and within 25% four times in five, though small ones can be far off."}, "notes": ["The gradients are for atoms at rest. Vzz is the tensor's principal value of largest size. A coupling is the size of eQVzz/h, for the isotope's tabulated quadrupole moment Q (Stone, IAEA, INDC(NDS)-0833, 2021, and for Bi arXiv:2503.19488). The gradients are calculated with harder PAW data than usual, which can change the gradients at elements other than Bi by about a tenth.", "Spin–orbit coupling is left out, which can move the gradients at and beside Bi. In our tests it moved some heavy elements' by next to nothing, and Bi's in Bi₂Se₃ by over half.", "The remaining notes are on the crystal's structure and ground state.", "Without spin–orbit coupling, the gap in r²SCAN+rVV10 of a compound of Pb, Bi or Po can be far wider than the real one, as it is in PbTe and Bi₂Te₃.", "With spin–orbit coupling a gap in r²SCAN+rVV10 is usually too narrow, so it needn't be nearer the real one than the gap without."], "values": {"sites": {"Cs": {"Vzz_1e21_V_per_m2": 0.38, "asymmetry": 0.75, "isotope": "133Cs", "quadrupole_coupling_size_MHz": 0.031, "highest_NQR_line_MHz": 0.006}, "Sr": {"Vzz_1e21_V_per_m2": 3.13, "asymmetry": 0.0, "isotope": "87Sr", "quadrupole_coupling_size_MHz": 23.1, "highest_NQR_line_MHz": 3.85}, "Ca": {"Vzz_1e21_V_per_m2": 1.54, "asymmetry": 0.0, "isotope": "43Ca", "quadrupole_coupling_size_MHz": 1.52, "highest_NQR_line_MHz": 0.326}, "Bi": {"Vzz_1e21_V_per_m2": -15.1, "asymmetry": 0.16, "Vzz_axis": "at right angles to c", "isotope": "209Bi", "quadrupole_coupling_size_MHz": 154, "highest_NQR_line_MHz": 25.6}}}, "structure": {"cell": {"a": 5.61, "c": 8.922}, "sites": [["Cs", "2g", 0, 0.5, 0.3667], ["Sr", "1a", 0, 0, 0], ["Ca", "1b", 0.5, 0.5, 0], ["Bi", "2g", 0, 0.5, 0.8041]], "relaxed_in": "r²SCAN+rVV10", "starting_structure": "a calculated one from the Open Quantum Materials Database"}, "ground_state": {"method": "r²SCAN+rVV10", "program": "dft", "energy_above_hull_meV_per_atom": 8, "magnetic_order": "none"}, "notes_on_the_results": {"notes": ["By Löwdin's projections, Bi's p orbital along the axis of Vzz holds 1.40 electrons, and the two across it 1.35 each on average. These counts move charge from anions to cations, so they compare only between sites with like neighbours, and to about 0.03 electron. In our tests an imbalance of under 0.2 electron followed the gradient poorly."]}, "run_times": {"this_property": ["r²SCAN+rVV10 single point with electric field gradients (6 atoms, 150 k-points, 800 eV cutoff): 28 s on 4 vCPUs (AMD EPYC).", "r²SCAN+rVV10 single point (6 atoms, 150 k-points): 10 s on 4 vCPUs (AMD EPYC).", "Together these used 2.5 vCPU-minutes."]}}